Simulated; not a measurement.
{"formula": "Fe2Ni5Rh4", "space_group": "C2/m", "property": "magnetic ground state among collinear orders", "method": {"name": "r²SCAN", "program": "dft", "known_error": "On metals of V to Ni other than oxides and halides in our tests, it told rightly whether a magnet has a net moment or is an antiferromagnet in 82 of 96, made strong magnets' net moments 14% too large on average, and gave moments to 13 of 22 that have no magnetic order. Its competing phases and elements may have used any of our builds. Put on one zero, their energies agreed within 0.13 meV per atom in nine of ten, but about one magnetic run in fifty ended in another state."}, "notes": ["The moments are spins alone, and a site's is that within a sphere whose radius is about 0.4 of its atom's shortest bond.", "A label such as Ni1 counts that element's sites, in the structure's order.", "Moments that are too large can reverse the polarisation's sign, as they do in iron.", "r²SCAN puts the magnetic metals Cr, Fe and Co too low in energy beside many of their compounds, so one that has been made can seem unstable, most of all where that element is among its competing phases.", "In our tests r²SCAN made most magnetic metals' net moments too large, a few by over half. A weak moment can be several times too large, and even a large one may not be real."], "caution": "Some of these results are doubtful; see the notes after them.", "values": {"magnetic_order": "ferromagnetic", "kind_of_order_is_decided_in_this_method": true, "net_moment_μB_per_formula_unit": 13.47, "magnetisation_T": 1.17, "site_moments_μB": {"Fe": 3.23, "Ni1": 0.95, "Ni2": 0.88, "Ni3": 0.92, "Rh1": 0.81, "Rh2": 0.74}, "spin_polarisation_at_fermi_level_percent": -57, "list_of_orders": [{"order": "parallel spins", "energy_meV_per_magnetic_atom": 0}, {"order": "spins opposed in none of the Fe–Fe pairs at 2.76 Å, none at 4.35 Å and half at 5.19 Å", "energy_meV_per_magnetic_atom": 29}, {"order": "spins opposed in all of the Fe–Fe pairs at 2.76 Å, none at 4.35 Å and none at 5.19 Å", "energy_meV_per_magnetic_atom": 53}, {"order": "spins opposed in none of the Fe–Fe pairs at 2.76 Å, none at 4.35 Å and all at 5.19 Å", "energy_meV_per_magnetic_atom": 58}]}, "structure": {"cell": {"a": 13.235, "b": 3.64, "c": 5.767, "beta": 104.73}, "sites": [["Fe", "4i", 0.0967, 0, 0.4515], ["Ni", "2a", 0, 0, 0], ["Ni", "4i", 0.2708, 0, 0.3667], ["Ni", "4i", 0.3609, 0, 0.8082], ["Rh", "4i", 0.1821, 0, 0.9091], ["Rh", "4i", 0.4582, 0, 0.2676]], "relaxed_in": "r²SCAN", "starting_structure": "a calculated one from the Alexandria database"}, "ground_state": {"method": "r²SCAN", "program": "dft", "energy_above_hull_meV_per_atom": 57}, "notes_on_the_results": {"notes": ["By their coarse meshes of k-points, the list's energies can be several meV off.", "The polarisation is averaged over about 0.1 eV, and is negative since it favours the minority spin.", "This is the lowest state found from 15 collinear starts. The list's distances and energies, per Fe or Ni atom, are from rougher runs with fewer k-points, on the structure relaxed from parallel spins. With the two compared states relaxed and with the full k-points, the best other state of short period (spins opposed in all of the pairs at 2.76 Å, none at 4.35 Å and none at 5.19 Å) lies 48 meV per Fe or Ni atom higher. An order that turns over less often, as with two layers up and two down, or unevenly, as with one spin in four, lies closer to parallel spins, at +29 meV per Fe or Ni atom in the rougher runs, but isn't counted as the best other state. The list leaves out further states, from +63 up.", "The ground state leaves out spin–orbit coupling, which is strong on Rh, and can change or remove the moments, and with them the order and any gap."]}}